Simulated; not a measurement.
{"material": "amorphous SiO₂/largely crystalline HfO₂ with an oxide layer of Al, at 10.9×10¹⁴ cations/cm²", "family": "thinner and thicker dipole layers between amorphous silica and largely crystalline hafnia", "design": {"dopant": "Al", "codopant": null, "share": 50, "cations": 12}, "added_cations_1e14_per_cm2": {"Al": 10.88}, "method": "Learned potentials made this structure. NEP89 quenched the two films, and PET-MAD relaxed them, and then, with every mass set to 25 u, melted the middle of the stack at 5000 K, held it at 3200 K for 4.5 ps, cooled it to 1400 K in 9 ps and then to 100 K, and relaxed it. r²SCAN at 500 eV (PAW, Γ point, dipole correction) then relaxed it for up to 12 steps, towards 0.12 eV/Å. Atoms tagged 0 stayed where the potentials put them, and those tagged 2 moved as one body. The undoped stacks' and crystalline oxides' values were calculated beforehand in the DFT code, with the same PAW files. A threshold shift is the vacuum step of a blank, which is the same stack with a layer of HfO₂, less this stack's. The blank's layer has as many cations as this one. What HSE06 adds to the blank is taken from a blank with eight. No cell was tested for whether bonds still join the silica to the hafnia.", "check_against_measurements": "At this dose the method failed its check. With La, Al and Y, mean shifts from the blank were 0.37 V off, where predicting no shift gives 0.29, though the three came out in the measured order. From the stack with no layer, which wasn't the check's zero, they were 0.20 V off. The measured values were interpolated or scaled from other doses, and the other elements and quantities are unchecked at this one. Measured with Al alone, in other stacks: +40 mV for each 10¹⁴/cm² (Suarez-Segovia et al., IEEE Electron Device Letters), and +0.12 V for 0.56 nm of its oxide (Zheng et al., IEEE Transactions on Electron Devices, 2022).", "limits": "There is no silicon channel, gate metal or fixed charge, and the layer was put at the interface by hand. The potentials have no explicit long-range electrostatics. PET-MAD's energies favour large dipoles more than r²SCAN's do, so it probably exaggerates differences between layers. The slab's free faces can set its gap. The melt's height is fixed by an assumed volume for each oxide, which the added thickness mostly repeats.", "note": "This is one small glass. Its step scatters from glass to glass by 0.6 to 1.2 V, depending on the layer, so only the mean of many is a prediction. A state's shares are as the DFT code divides it among the atoms, and another division would give other shares.", "zero_of_the_shifts": "The blank only adds HfO₂ to HfO₂, which should shift nothing, yet its vacuum step lies 0.41 ± 0.05 V from that of the stack with no layer, for an unknown cause. So the zero of these shifts is unsure by about that much, and those from the blank were mostly more negative than the measured ones.", "threshold_shift_of_all_cells_V": {"mean": 0.295, "standard_error": 0.088, "cells": 125, "mean_from_the_stack_with_no_layer": 0.718}, "r2SCAN": {"vacuum_step_hafnia_less_silica_eV": -1.1, "slab_gap_eV": 4.07, "highest_filled_state_shares": {"O": 0.95, "Si": 0.0, "Hf": 0.0, "Al": 0.04}, "lowest_empty_state_shares": {"O": 0.4, "Si": 0.0, "Hf": 0.6, "Al": 0.0}, "threshold_shift_V": -1.179, "largest_force_left_eV_per_angstrom": 0.089, "dopants": {"Al": {"effective_coordination_number": 3.97, "oxygen_bond_angstrom": 1.793, "share_of_its_oxygens_on_Si": 0.47, "share_of_its_oxygens_on_Hf": 0.44}}, "Si_O_Si_bridges": 41, "oxygens_on_one_Si": 15, "O_O_bonds": 0}, "structure_from_the_learned_potentials": {"cell_angstrom": [10.5, 10.5, 30.0], "elements": "O O O Si O O Si O O Si Si Si O O Si Si O Si O Si O Si Si Si O O Si O Si O O O Si Si O O Si O O Si O O Si O O O O O O O O O O Si O Si Si O O Si O O O O O O O O Si O O O O Hf Hf O O O O O O O O Hf Hf O O Hf O O O Hf O O O O Hf Hf O O O O Hf O Hf O O O Hf O Hf Hf O O O O O Hf Hf Hf O O O Hf Hf O O Hf O Hf O O O Hf O Hf O O O O Hf O Hf O O O O Al Al O O Al Al Al O Al O O O O Al Al O O O Al O O Al Al O O Al O", "tags": "011011110011110001000010000011011101011110111101000011001110011110001010212112212221211212111111112222111222212212111221122122111222221121122211111111111111111111111111111111", "positions_angstrom": [[9.99, 1.163, 5.621], [6.854, 1.211, 11.043], [6.013, 0.785, 15.12], [6.334, 0.602, 7.411], [10.206, 8.237, 9.581], [7.964, 5.376, 13.262], [8.168, 2.165, 10.92], [0.527, 9.551, 11.609], [8.33, 4.993, 8.114], [7.31, 4.896, 9.378], [0.18, 1.746, 9.523], [4.487, 8.517, 10.179], [8.279, 9.428, 10.896], [0.44, 3.011, 10.464], [10.016, 8.405, 8.002], [2.273, 7.023, 7.231], [2.165, 5.665, 6.333], [6.828, 5.933, 12.233], [5.89, 4.426, 8.697], [10.462, 2.546, 6.41], [2.137, 4.033, 8.402], [7.879, 7.685, 6.188], [4.175, 5.774, 11.707], [8.198, 4.75, 6.497], [9.816, 9.944, 7.501], [5.176, 10.099, 6.859], [4.969, 8.501, 7.081], [7.59, 0.715, 6.392], [10.282, 2.091, 15.765], [7.186, 5.982, 10.621], [8.616, 7.689, 7.625], [6.416, 2.104, 17.139], [0.768, 4.121, 11.548], [9.734, 8.705, 11.066], [2.608, 6.528, 8.756], [7.818, 3.578, 10.211], [9.007, 10.452, 6.176], [1.911, 3.632, 12.531], [3.543, 4.766, 10.623], [6.975, 10.237, 10.375], [2.627, 0.474, 12.321], [3.49, 7.952, 6.636], [4.79, 7.654, 13.681], [9.505, 7.507, 12.103], [9.209, 1.284, 10.017], [7.025, 3.065, 14.454], [8.546, 9.016, 5.424], [8.685, 2.366, 12.405], [6.987, 0.029, 8.776], [0.841, 7.789, 7.28], [8.214, 6.169, 5.654], [1.482, 3.083, 6.049], [4.603, 7.028, 10.802], [7.135, 1.841, 15.654], [6.249, 7.796, 6.343], [5.566, 3.624, 7.298], [2.354, 5.164, 9.557], [6.225, 7.26, 12.897], [1.386, 0.694, 9.825], [2.477, 4.132, 6.818], [10.492, 2.224, 7.993], [8.716, 1.5, 15.763], [5.62, 9.477, 10.804], [3.012, 9.182, 10.391], [5.512, 4.807, 12.372], [5.664, 2.043, 7.611], [4.088, 3.887, 6.67], [4.992, 8.235, 8.67], [1.916, 10.231, 11.065], [6.736, 4.058, 6.25], [1.141, 5.401, 10.596], [9.41, 3.754, 6.067], [3.597, 0.433, 22.562], [8.937, 0.453, 20.451], [2.185, 5.689, 23.047], [7.685, 5.787, 20.88], [2.515, 2.129, 20.948], [8.805, 2.191, 24.527], [8.807, 9.187, 24.528], [5.288, 7.468, 19.086], [1.07, 0.44, 22.762], [6.321, 3.941, 22.762], [0.748, 9.19, 24.574], [0.991, 1.992, 18.549], [10.101, 0.439, 24.154], [7.34, 3.875, 19.051], [10.301, 0.266, 19.001], [2.186, 9.189, 23.047], [4.807, 4.439, 15.265], [8.806, 5.691, 24.529], [7.812, 7.457, 18.848], [6.455, 5.796, 19.163], [10.107, 2.492, 19.963], [7.408, 0.612, 19.138], [10.139, 5.486, 20.1], [4.896, 5.364, 20.344], [3.839, 7.462, 20.448], [4.695, 0.725, 16.693], [8.849, 7.434, 22.57], [3.556, 9.187, 24.52], [8.849, 0.435, 22.571], [0.747, 2.19, 24.575], [1.098, 9.24, 19.423], [4.85, 0.083, 18.558], [1.292, 5.915, 18.921], [6.322, 0.442, 22.762], [3.596, 3.937, 22.564], [1.068, 3.939, 22.759], [4.849, 7.439, 24.149], [1.042, 8.811, 15.737], [7.437, 9.19, 23.055], [2.184, 2.19, 23.046], [7.726, 9.162, 20.834], [5.995, 2.19, 24.575], [3.821, 5.327, 17.401], [0.762, 5.944, 16.951], [4.941, 2.36, 19.892], [4.848, 0.438, 24.147], [10.101, 3.939, 24.153], [8.834, 3.927, 20.484], [2.418, 5.724, 20.846], [1.07, 7.439, 22.761], [6.322, 7.441, 22.764], [3.499, 3.865, 20.4], [4.849, 3.939, 24.148], [5.996, 5.689, 24.576], [0.001, 7.621, 18.89], [6.353, 9.264, 19.167], [4.9, 7.333, 15.233], [7.436, 2.191, 23.054], [3.554, 2.188, 24.517], [3.556, 5.691, 24.519], [0.749, 5.688, 24.574], [10.101, 7.439, 24.153], [2.481, 7.59, 18.971], [9.129, 7.456, 20.413], [3.598, 7.435, 22.562], [4.914, 9.311, 20.714], [2.446, 9.231, 20.939], [8.846, 3.938, 22.571], [7.436, 5.69, 23.056], [5.995, 9.192, 24.575], [3.78, 0.5, 20.339], [2.319, 0.424, 18.9], [6.563, 6.093, 17.081], [0.941, 1.514, 14.533], [9.872, 3.526, 14.813], [0.526, 4.673, 15.703], [1.468, 10.448, 15.546], [4.46, 9.168, 13.335], [2.008, 3.873, 18.952], [5.02, 5.958, 16.257], [0.099, 7.384, 15.94], [7.514, 7.653, 16.997], [0.173, 3.218, 16.983], [3.862, 0.28, 13.584], [6.54, 9.086, 17.181], [3.685, 6.511, 13.061], [10.218, 9.157, 20.893], [8.915, 7.598, 16.083], [9.685, 6.196, 13.144], [3.47, 3.924, 16.418], [0.591, 0.919, 16.749], [10.007, 4.629, 12.404], [3.596, 2.299, 17.004], [6.578, 2.215, 19.064], [3.235, 0.121, 15.294], [2.112, 3.917, 15.266], [2.218, 2.698, 13.922], [5.326, 3.493, 13.912], [7.719, 2.201, 20.987], [0.124, 6.132, 14.594], [8.683, 3.654, 13.51], [4.033, 2.23, 13.737]]}, "structure_after_r2SCAN": {"cell_angstrom": [10.5, 10.5, 30.0], "elements": "O O O Si O O Si O O Si Si Si O O Si Si O Si O Si O Si Si Si O O Si O Si O O O Si Si O O Si O O Si O O Si O O O O O O O O O O Si O Si Si O O Si O O O O O O O O Si O O O O Hf Hf O O O O O O O O Hf Hf O O Hf O O O Hf O O O O Hf Hf O O O O Hf O Hf O O O Hf O Hf Hf O O O O O Hf Hf Hf O O O Hf Hf O O Hf O Hf O O O Hf O Hf O O O O Hf O Hf O O O O Al Al O O Al Al Al O Al O O O O Al Al O O O Al O O Al Al O O Al O", "tags": "011011110011110001000010000011011101011110111101000011001110011110001010212112212221211212111111112222111222212212111221122122111222221121122211111111111111111111111111111111", "positions_angstrom": [[9.99, 1.163, 5.621], [6.821, 1.25, 11.025], [6.018, 0.9, 14.841], [6.334, 0.602, 7.411], [10.189, 8.257, 9.577], [7.885, 5.47, 13.203], [8.153, 2.179, 10.927], [0.503, 9.584, 11.581], [8.33, 4.993, 8.114], [7.31, 4.896, 9.378], [0.183, 1.752, 9.519], [4.461, 8.532, 10.158], [8.255, 9.496, 10.88], [0.556, 2.937, 10.536], [10.016, 8.405, 8.002], [2.273, 7.023, 7.231], [2.165, 5.665, 6.333], [6.743, 6.02, 12.183], [5.89, 4.426, 8.697], [10.462, 2.546, 6.41], [2.137, 4.033, 8.402], [7.879, 7.685, 6.188], [4.093, 5.816, 11.669], [8.198, 4.75, 6.497], [9.816, 9.944, 7.501], [5.176, 10.099, 6.859], [4.969, 8.501, 7.081], [7.59, 0.715, 6.392], [10.22, 2.272, 15.649], [7.149, 6.02, 10.584], [8.616, 7.689, 7.625], [6.363, 2.228, 16.904], [0.711, 4.176, 11.523], [9.699, 8.764, 11.039], [2.608, 6.528, 8.756], [7.816, 3.608, 10.241], [9.007, 10.452, 6.176], [1.831, 3.902, 12.61], [3.46, 4.782, 10.623], [6.935, 10.27, 10.372], [2.6, 0.551, 12.148], [3.49, 7.952, 6.636], [4.636, 7.754, 13.584], [9.416, 7.572, 12.051], [9.2, 1.336, 10.007], [6.965, 3.216, 14.303], [8.546, 9.016, 5.424], [8.679, 2.372, 12.407], [6.987, 0.029, 8.776], [0.841, 7.789, 7.28], [8.214, 6.169, 5.654], [1.482, 3.083, 6.049], [4.592, 7.036, 10.762], [7.097, 1.955, 15.447], [6.249, 7.796, 6.343], [5.566, 3.624, 7.298], [2.301, 5.171, 9.538], [6.109, 7.315, 12.886], [1.34, 0.63, 9.702], [2.477, 4.132, 6.818], [10.492, 2.224, 7.993], [8.68, 1.633, 15.565], [5.582, 9.506, 10.784], [2.968, 9.154, 10.325], [5.435, 4.882, 12.312], [5.664, 2.043, 7.611], [4.088, 3.887, 6.67], [4.992, 8.235, 8.67], [1.882, 10.229, 10.969], [6.736, 4.058, 6.25], [1.031, 5.409, 10.496], [9.41, 3.754, 6.067], [3.32, 0.737, 22.32], [8.696, 0.762, 20.236], [1.907, 5.994, 22.804], [7.367, 6.09, 20.601], [2.221, 2.442, 20.647], [8.528, 2.495, 24.284], [8.53, 9.491, 24.285], [4.998, 7.771, 18.791], [0.792, 0.744, 22.519], [6.043, 4.245, 22.52], [0.47, 9.495, 24.331], [0.817, 2.282, 18.471], [9.824, 0.743, 23.912], [7.047, 4.151, 18.788], [10.082, 0.599, 18.827], [1.908, 9.494, 22.805], [4.717, 4.582, 15.091], [8.529, 5.995, 24.287], [7.523, 7.826, 18.613], [6.117, 6.066, 18.843], [9.853, 2.83, 19.797], [7.183, 0.864, 18.938], [9.838, 5.788, 19.949], [4.631, 5.746, 20.202], [3.592, 7.732, 20.22], [4.75, 0.708, 16.456], [8.571, 7.738, 22.327], [3.278, 9.492, 24.278], [8.572, 0.739, 22.328], [0.47, 2.495, 24.332], [0.834, 9.518, 19.189], [4.665, 0.374, 18.422], [0.987, 6.199, 18.821], [6.044, 0.746, 22.519], [3.318, 4.241, 22.321], [0.79, 4.244, 22.516], [4.571, 7.744, 23.906], [0.948, 9.016, 15.659], [7.16, 9.495, 22.812], [1.906, 2.495, 22.804], [7.457, 9.456, 20.639], [5.718, 2.494, 24.333], [4.261, 5.277, 17.448], [0.594, 6.178, 16.835], [4.709, 2.662, 19.684], [4.571, 0.743, 23.905], [9.824, 4.243, 23.91], [8.514, 4.232, 20.245], [2.136, 5.995, 20.63], [0.793, 7.743, 22.518], [6.045, 7.745, 22.521], [3.318, 4.172, 20.157], [4.571, 4.244, 23.905], [5.718, 5.993, 24.333], [-0.278, 7.894, 18.68], [6.1, 9.521, 19.013], [4.661, 7.465, 15.146], [7.158, 2.495, 22.811], [3.276, 2.492, 24.275], [3.278, 5.995, 24.276], [0.471, 5.993, 24.331], [9.824, 7.743, 23.91], [2.217, 7.834, 18.76], [8.829, 7.752, 20.182], [3.32, 7.74, 22.32], [4.668, 9.557, 20.527], [2.182, 9.517, 20.704], [8.569, 4.242, 22.328], [7.159, 5.995, 22.813], [5.718, 9.496, 24.332], [3.528, 0.774, 20.119], [2.105, 0.659, 18.699], [6.562, 6.423, 16.793], [0.926, 1.71, 14.44], [9.839, 3.699, 14.693], [0.45, 4.86, 15.635], [1.419, 10.642, 15.463], [4.359, 9.264, 13.197], [1.9, 4.206, 18.646], [5.053, 6.059, 16.036], [-0.046, 7.612, 15.796], [7.343, 8.049, 16.761], [-0.007, 3.423, 16.89], [3.77, 0.392, 13.435], [6.257, 9.454, 16.931], [3.549, 6.598, 12.969], [9.942, 9.449, 20.65], [8.792, 7.987, 15.915], [9.595, 6.252, 13.052], [3.528, 4.006, 16.423], [0.548, 1.145, 16.647], [9.882, 4.69, 12.272], [3.667, 2.336, 16.752], [6.342, 2.468, 18.835], [3.181, 0.208, 15.138], [2.087, 4.116, 15.338], [2.196, 2.924, 13.961], [5.252, 3.579, 13.792], [7.422, 2.503, 20.735], [0.012, 6.294, 14.504], [8.62, 3.743, 13.413], [3.943, 2.355, 13.618]]}, "run_times": ["melt and quench of 2 cells with the learned potential PET-MAD, 64 runs (174 atoms): 3,056 to 6,190 s each on 4 vCPUs (AMD EPYC).", "r²SCAN relaxation, 128 runs (174 atoms): 103 to 1,002 s each on 16 vCPUs (AMD EPYC, Intel Xeon).", "HSE06 single point, 4 runs (174 atoms): 357 to 930 s each on 16 vCPUs (AMD EPYC, Intel Xeon)."]}